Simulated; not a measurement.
{"formula": "La3CoAg", "space_group": "Pnma", "property": "electric field gradients and quadrupole couplings", "method": {"name": "r²SCAN", "program": "dft", "known_error": "In our tests on 74 crystals, 83 quadrupole couplings of various elements lay typically 10% from the measured ones, and within 25% four times in five, though small ones can be far off."}, "notes": ["The gradients are for atoms at rest. Vzz is the tensor's principal value of largest size. A coupling is the size of eQVzz/h, for the isotope's tabulated quadrupole moment Q (Stone, IAEA, INDC(NDS)-0833, 2021). A site's number counts its element's sites in the structure's order.", "At La1, La2, La3 and Ag, a coarser mesh of k-points may change the gradient by up to a quarter, or by 0.04 × 10²¹ V/m² where it is small."], "caution": "Some of these results are doubtful; see the notes after them.", "structure": {"cell": {"a": 8.298, "b": 4.866, "c": 14.045}, "sites": [["La", "4c", 0.0174, 0.25, 0.1075], ["La", "4c", 0.1507, 0.25, 0.5152], ["La", "4c", 0.3077, 0.25, 0.7971], ["Co", "4c", 0.189, 0.25, 0.9442], ["Ag", "4c", 0.4002, 0.25, 0.1695]], "relaxed_in": "r²SCAN", "starting_structure": "a guess, made by putting other elements into another crystal's structure, and relaxing or resizing it with learned potentials"}, "values": {"sites": {"La1": {"Vzz_1e21_V_per_m2": -5.11, "asymmetry": 0.68, "isotope": "139La", "quadrupole_coupling_size_MHz": 25.4, "highest_NQR_line_MHz": 5.18}, "La2": {"Vzz_1e21_V_per_m2": 9.4, "asymmetry": 0.98, "isotope": "139La", "quadrupole_coupling_size_MHz": 46.8, "highest_NQR_line_MHz": 9.0}, "La3": {"Vzz_1e21_V_per_m2": 18.6, "asymmetry": 0.02, "isotope": "139La", "quadrupole_coupling_size_MHz": 92.9, "highest_NQR_line_MHz": 19.9}, "Co": {"Vzz_1e21_V_per_m2": 12.9, "asymmetry": 0.22, "Vzz_axis": "towards a neighbouring La", "isotope": "59Co", "quadrupole_coupling_size_MHz": 131, "highest_NQR_line_MHz": 28.0}, "Ag": {"Vzz_1e21_V_per_m2": 3.73, "asymmetry": 0.89}}}, "ground_state": {"method": "r²SCAN", "program": "dft", "energy_above_hull_meV_per_atom": 0, "magnetic_order": "none"}, "notes_on_the_results": {"notes": ["By Löwdin's projections, Co's d orbitals hold 7.95 electrons, and dxy + dx²−y² − (dxz + dyz)/2 − dz² is +0.09, with z along the axis of Vzz. These counts move charge from anions to cations, so they compare only between sites with like neighbours, and to about 0.03 electron. A positive imbalance makes Vzz more positive, but uneven p orbitals, which aren't counted, often outweigh it.", "Where the asymmetry is near 1, Vzz's sign and axis say little."]}, "run_times": {"this_property": ["r²SCAN single point with electric field gradients, 2 runs (20 atoms): 43 s (150 k-points) and 81 s (352 k-points) on 16 vCPUs (Intel Xeon).", "r²SCAN single point (20 atoms, 150 k-points): 36 s on 16 vCPUs (AMD EPYC).", "Together these used 43 vCPU-minutes."]}}